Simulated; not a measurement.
{"formula": "MgMn2O4", "space_group": "Imma", "property": "refractive index and optical absorption", "method": {"name": "r²SCAN+U by independent particles, moved to HSE06's gap, without excitons, local fields, phonons or spin–orbit coupling", "program": "dft", "known_error": "We have no test on magnets, and in our tests on 54 other crystals with direct gaps over 1.2 eV, it missed the refractive index measured below the gap by 3% on average."}, "notes": ["In a magnet one shift for all transitions is crude, and those within an ion's own shell, which colour many such crystals, are missing.", "The onsets share the error of HSE06's gap. In our tests on 44 magnetic insulators of 3d metals, HSE06 missed the measured gap, mostly an edge of absorption, by 0.7 eV on average, and was usually too wide.", "The remaining notes are on the crystal's structure and ground state.", "In our tests on oxides, the gap in r²SCAN with a U missed measured ones by 0.5 eV on average, and was about as often too wide as too narrow.", "r²SCAN+U can choose the wrong magnetic order, or give one to a crystal that really has none."], "caution": "Some of these results are doubtful; see the notes after them.", "structure": {"cell": {"a": 5.894, "b": 5.953, "c": 8.483}, "sites": [["Mg", "4a", 0, 0, 0], ["Mn", "4c", 0.25, 0.25, 0.25], ["Mn", "4e", 0, 0.25, 0.613], ["O", "8h", 0, 0.0331, 0.247], ["O", "8i", 0.2324, 0.25, 0.0286]], "relaxed_in": "r²SCAN+U (U = 1.7 eV on Mn)", "starting_structure": "a calculated one from the Alexandria database"}, "values": {"refractive_index_at_long_wavelengths": 2.35, "electronic_permittivity": 5.54, "refractive_index_at_589_nm": 2.78, "refractive_index_at_589_nm_by_polarisation": {"along a": 2.71, "along b": 3.04, "along c": 2.57}, "birefringence_at_long_wavelengths": 0.088, "birefringence_at_589_nm": 0.464, "abbe_number": null, "onset_of_direct_absorption_at_1_per_μm_eV": 1.99, "onset_above_band_gap_eV": 0.43, "onset_of_direct_absorption_at_10_per_μm_eV": 2.41, "direct_absorption_at_589_nm_per_μm": 2.0, "efficiency_of_an_ideal_solar_cell_0.5_μm_thick_by_direct_absorption_percent": 16.4}, "ground_state": {"method": "r²SCAN+U", "program": "dft", "energy_above_hull_meV_per_atom": 28, "magnetic_order": "antiferromagnetic"}, "notes_on_the_results": {"notes": ["Every transition is moved up by 0.90 eV, which makes the least direct gap 1.94 eV, as in HSE06. The band gap in HSE06 is 1.56 eV, and without phonons nothing is absorbed between the two.", "The transition across r²SCAN+U's least direct gap is forbidden or nearly so: its Kane energy 2|p|²/m is under 0.01 eV. No transition at that point up to 3.0 eV higher has a mean Kane energy of 1 eV.", "Some polarisation reaches 1 per μm at 1.96 eV, and at 2.23 eV all of them do, a spread of 0.27 eV. By axis, it is first reached at 1.96 eV along a, 2.23 eV along b and 2.10 eV along c.", "Up to 9 eV, the mean ε₂, smoothed by 0.1 eV, has 5 peaks, of which the lowest in energy and the most prominent are 7.4 at 2.7 eV, 3.7 at 4.1 eV, 4.7 at 5.8 eV and 4.3 at 7.5 eV.", "Light of 589 nm lies above the direct gap, so the index there is the real part of a complex one, which we haven't tested and which can change fast with the wavelength. The mean index rises by 0.6410 from 656 to 486 nm, for an Abbe number of 2.8, which doesn't count, since the crystal absorbs at or near those wavelengths.", "Sunlight (AM1.5G) offers 27.0 mA/cm² above the band gap of 1.56 eV, of which a film 500 nm thick on a mirror, with no reflection at its front, absorbs 14.4 by direct transitions. With only the radiative loss of a perfect absorber with that gap, a film's efficiency would be 16.4%. With so indirect a gap a real film also absorbs with a phonon's help, as silicon does, and could be far more efficient.", "The remaining notes are on the crystal's structure and ground state.", "The crystal lies 28 meV per atom above another structure of this formula, a measured one (COD 1528844) in space group I4_1/amd."]}, "run_times": {"this_property": ["HSE06 single point with band energies (28 atoms, 24 k-points, bands at 5 k-points, spin-polarised): 52 s on 16 vCPUs (AMD EPYC).", "r²SCAN+U single point with independent-particle optics (28 atoms, 150 k-points, 75-point k-mesh for the optics, 239 bands, k·p interpolation between the k-points, spin-polarised): 2.2 min on 16 vCPUs (AMD EPYC).", "r²SCAN+U single point with independent-particle optics (28 atoms, 150 k-points, 1 k-point for the optics, 75 empty bands, spin-polarised): 51 s on 16 vCPUs (AMD EPYC).", "Together these used 62 vCPU-minutes."]}}